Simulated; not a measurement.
{"formula": "MgHf2Co2", "space_group": "P4/mbm", "property": "plasma frequency and Fermi velocity", "method": {"name": "r²SCAN", "program": "The DFT code and BoltzTraP2 26.3.1", "known_error": "In our tests on 28 metals, its plasma frequencies missed the measured ones by 13% in the median and were mostly too high, most of all in the magnets Fe and FeSn, at 1.7 and 2.6 times the measured."}, "notes": ["BoltzTraP2 interpolated the bands from 525 irreducible k-points. The sums over the Fermi surface are at 300 K, without spin–orbit coupling. The plasma frequency is Drude's, unscreened. All electrons are taken to have one mean free path λ, which isn't calculated. Correlations that make electrons heavier are left out.", "These are the figures of the magnetic order that is given, and can change much with that order.", "The remaining notes are on the crystal's structure and ground state.", "r²SCAN puts the magnetic metals Cr, Fe and Co too low in energy beside many of their compounds, so one that has been made can seem unstable, most of all where that element is among its competing phases.", "r²SCAN can give a metal moments that are too large, or that the real one lacks, and can choose the wrong order."], "values": {"plasma_frequency_eV": 2.71, "rms_fermi_velocity_1e5_m_per_s": 2.33, "resistivity_times_mean_free_path_1e-16_ohm_m2": 16.7, "lowest_plasma_frequency_eV": 2.46, "highest_plasma_frequency_eV": 2.82, "resistivity_times_mean_free_path_along_best_axis_1e-16_ohm_m2": 15.6, "resistivity_times_mean_free_path_along_worst_axis_1e-16_ohm_m2": 19.4}, "structure": {"cell": {"a": 7.294, "c": 3.133}, "sites": [["Mg", "2a", 0, 0, 0], ["Hf", "4h", 0.1565, 0.6565, 0.5], ["Co", "4g", 0.3631, 0.8631, 0]], "relaxed_in": "r²SCAN", "starting_structure": "a calculated one from the Alexandria database"}, "ground_state": {"method": "r²SCAN", "program": "dft", "energy_above_hull_meV_per_atom": 172, "magnetic_order": "antiferromagnetic"}, "notes_on_the_results": {"notes": ["The plasma frequency is 2.82 eV in the ab plane and 2.46 along c, with a root mean square of 2.71. On their own k-mesh, these sums have 0.86 states per eV and atom at the Fermi level.", "The resistivity times λ is 15.6 × 10⁻¹⁶ Ω m² in the ab plane and 19.4 along c, with a harmonic mean of 16.7."]}, "run_times": {"this_property": ["r²SCAN single point with band energies, 5 runs (10 atoms, 500 k-points, spin-polarised): from 40 s (bands at 90 k-points) to 78 s (bands at 320 k-points) on 16 vCPUs (Intel Xeon), summing to 5.1 min.", "BoltzTraP2, band interpolation and Boltzmann transport, 3 runs (10 atoms, 14 bands): from 4 s (90 irreducible k-points) to 6 s (525 irreducible k-points) on 4 vCPUs (Intel Xeon), summing to 14 s.", "Together these used 82 vCPU-minutes."]}}